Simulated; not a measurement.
{"material": "amorphous Si₆₁B₃₉ oxide", "family": "silicate glasses and oxynitrides", "design": {"base": "B", "second": "Si", "second_percent": 61, "third": null, "third_percent": 0, "fourth": null, "fourth_percent": 0, "nitrogen": 0}, "nominal_atomic_percent": {"B": 13.9, "O": 64.35, "Si": 21.75}, "method": "One cell of this glass, which learned potentials quenched from the melt and DFT then relaxed. One cell's values scatter about the glass's. Springs kept the hot anions from pairing. So fast a quench leaves more disorder than a real glass has, and the composition may really crystallise or unmix. VASP then calculated the cells in r²SCAN+rVV10 at one k-point, without spin. A cell counts as relaxed if no force is over 0.15 eV/Å. A learned potential proposes how the ions follow a strain or a field, and directions in which it slides are pinned. That can leave one cell's modulus a fifth too high. The moduli are Voigt's averages, an upper bound. Neighbours are counted within 1.32 times the cation's usual distance to its three nearest anions, and their means are over the cations. The mean bond length averages each kind of bond's median. The formation energy is from the elements' crystals and molecules, whose runs had their own cutoff and k-meshes, with no correction. The electrons' responses are plain r²SCAN's. The spectrum is of independent electrons on a finer mesh, with the empty bands raised by HSE06's shift. Tauc's line is fitted where α is 30,000 to 200,000 per cm, and no gap is given where it ends well below the cells' lowest transitions. The index is at 633 nm, from ε∞ in a finite field, with that spectrum's dispersion.", "check_against_measurements": {"summary": "Against measurements on dense films and bulk glasses of oxides and oxynitrides, this method's mean error, and its root-mean-square error in a change, were: density 1% low and 5% (45 cases); Young's modulus 18% low and 21% (29 cases); index 1% high and 3% (34 cases); dielectric constant κ 3% low and 37% (76 cases); Tauc gap 13% low and 23% (31 cases, and 1 with no value). Over amorphous materials of all sorts, they were 1% high and 2% for 50 bond lengths, and 1% high and 13% for 53 coordination numbers. No formation energy or thermal conductivity was compared.", "properties": {"density": {"bar": "met", "least_change_taken_as_resolved": "12%"}, "Young's modulus": {"bar": "missed, with an error in a change of 21% (23% among films), against a bar of 11% and 64% for predicting no change", "least_change_taken_as_resolved": "26%"}, "refractive index": {"bar": "missed, with an error in a change of 4.1% among films, against a bar of 3.5% and 19% for predicting no change", "least_change_taken_as_resolved": "7%"}, "dielectric constant κ": {"bar": "missed, with an error in a change of 37% (45% among films), against a bar of 15% and 90% for predicting no change", "least_change_taken_as_resolved": "57%"}, "Tauc gap": {"bar": "missed, with an error in a change of 23%, against a bar of 9% and 39% for predicting no change", "least_change_taken_as_resolved": "26%"}, "mean bond length": {"bar": "missed, with an error in a change of 2.7% among films, against a bar of 2% and 22% for predicting no change", "least_change_taken_as_resolved": "4%"}, "mean coordination number": {"bar": "missed, with an error in a change of 13% (15% among films), against a bar of 10% and 69% for predicting no change", "least_change_taken_as_resolved": "17%"}}}, "atoms_in_the_cell": {"B": 14, "O": 65, "Si": 22}, "density_g_per_cm3": 2.202, "youngs_modulus_gpa": 48.961, "mean_coordination": 3.611, "mean_bond_length_angstrom": 1.535, "formation_energy_ev_per_atom": -2.831, "static_dielectric_constant": 3.797, "refractive_index": 1.484, "tauc_gap_ev": 8.549, "bulk_modulus_gpa": 31.577, "shear_modulus_gpa": 19.717, "electronic_dielectric_constant": 2.179, "hse06_gap_between_levels_at_gamma_ev": 7.581, "failures": [], "structure_from_the_learned_potential": {"cubic_cell_side_angstrom": 11.092, "positions_angstrom": {"B": [[4.213, 7.491, 5.603], [6.587, 4.813, 10.649], [4.666, 3.904, 9.111], [3.334, 10.158, 10.672], [10.843, 10.9, 2.925], [10.309, 3.179, 0.827], [10.795, 5.629, 7.796], [3.798, 6.094, 1.657], [2.615, 0.27, 8.695], [9.916, 1.695, 5.939], [1.565, 3.279, 0.036], [0.23, 0.852, 8.342], [7.45, 9.195, 6.476], [2.509, 3.507, 5.015]], "O": [[10.929, 4.732, 3.907], [10.53, 0.477, 5.764], [2.405, 10.473, 9.706], [5.426, 4.708, 9.907], [9.822, 10.89, 2.011], [3.711, 0.008, 0.492], [9.735, 7.709, 3.934], [10.553, 2.839, 5.648], [7.236, 1.639, 0.814], [8.55, 9.981, 6.661], [2.035, 2.265, 4.762], [8.361, 1.286, 9.537], [0.039, 9.842, 3.724], [6.715, 4.232, 0.77], [6.837, 9.107, 5.251], [4.9, 7.05, 6.695], [4.82, 2.418, 0.896], [7.124, 5.964, 7.725], [3.747, 3.887, 4.611], [2.96, 1.583, 2.43], [4.469, 5.215, 2.445], [8.544, 3.729, 8.447], [7.0, 0.555, 4.705], [5.193, 2.716, 8.721], [2.514, 6.402, 2.035], [2.521, 2.315, 10.942], [9.673, 3.218, 10.723], [0.391, 7.749, 1.919], [3.809, 8.783, 5.43], [7.469, 9.971, 2.768], [8.66, 1.68, 6.471], [3.845, 8.915, 10.761], [5.359, 7.388, 9.261], [4.431, 6.582, 0.561], [9.755, 6.02, 8.61], [10.854, 8.941, 6.145], [3.864, 6.604, 4.616], [1.573, 0.938, 8.144], [2.643, 10.9, 4.39], [7.664, 5.512, 10.189], [0.989, 5.493, 8.229], [6.032, 5.163, 4.461], [2.87, 8.835, 2.816], [9.484, 5.893, 2.079], [1.619, 4.496, 10.532], [6.95, 8.538, 7.548], [1.693, 4.377, 5.669], [5.05, 10.145, 3.602], [9.6, 3.316, 1.982], [8.417, 4.305, 4.058], [10.647, 10.749, 8.177], [0.556, 0.899, 3.015], [6.241, 0.873, 7.201], [7.947, 10.375, 0.17], [5.98, 0.421, 9.808], [10.675, 2.036, 8.604], [6.64, 2.965, 5.592], [1.222, 7.573, 4.334], [2.803, 6.723, 9.607], [9.02, 8.388, 1.421], [6.421, 2.931, 2.992], [0.563, 3.013, 0.917], [3.439, 4.326, 8.655], [10.494, 5.34, 6.49], [3.873, 0.491, 8.218]], "Si": [[8.566, 9.926, 1.595], [9.3, 2.565, 9.299], [10.996, 8.494, 4.599], [4.106, 7.402, 10.285], [8.274, 5.331, 8.698], [3.478, 1.547, 0.92], [9.598, 4.564, 2.998], [2.035, 1.109, 3.655], [6.289, 2.812, 1.399], [6.061, 7.21, 7.812], [3.581, 9.638, 4.052], [6.591, 10.219, 4.079], [10.126, 10.286, 6.712], [7.361, 0.647, 10.635], [4.479, 5.217, 4.067], [0.087, 4.308, 5.449], [1.777, 7.624, 2.779], [7.126, 1.492, 6.012], [5.317, 1.129, 8.499], [2.227, 5.259, 9.235], [6.899, 3.825, 4.257], [9.928, 7.419, 2.319]]}}, "structure_relaxed_by_dft": {"cubic_cell_side_angstrom": 11.091, "positions_angstrom": {"B": [[4.199, 7.484, 5.601], [6.588, 4.819, 10.645], [4.665, 3.905, 9.095], [3.346, 10.155, 10.693], [10.831, 10.899, 2.924], [10.307, 3.167, 0.828], [10.794, 5.646, 7.792], [3.811, 6.08, 1.654], [2.62, 0.268, 8.7], [9.917, 1.701, 5.938], [1.575, 3.269, 0.033], [0.226, 0.859, 8.341], [7.446, 9.193, 6.465], [2.516, 3.505, 5.034]], "O": [[10.941, 4.725, 3.901], [10.528, 0.478, 5.767], [2.421, 10.481, 9.725], [5.435, 4.695, 9.897], [9.813, 10.893, 2.004], [3.729, 0.006, 0.514], [9.736, 7.691, 3.933], [10.554, 2.848, 5.656], [7.237, 1.64, 0.81], [8.548, 9.975, 6.656], [2.035, 2.266, 4.77], [8.345, 1.3, 9.523], [0.023, 9.831, 3.715], [6.717, 4.236, 0.769], [6.849, 9.102, 5.229], [4.88, 7.039, 6.696], [4.824, 2.422, 0.919], [7.116, 5.97, 7.718], [3.758, 3.887, 4.634], [2.946, 1.581, 2.435], [4.46, 5.188, 2.451], [8.544, 3.747, 8.446], [7.003, 0.555, 4.7], [5.178, 2.709, 8.704], [2.53, 6.412, 2.021], [2.535, 2.305, 10.944], [9.662, 3.208, 10.726], [0.389, 7.721, 1.917], [3.797, 8.78, 5.427], [7.459, 9.98, 2.75], [8.655, 1.685, 6.463], [3.849, 8.907, 10.778], [5.353, 7.383, 9.256], [4.452, 6.564, 0.559], [9.747, 6.041, 8.599], [10.849, 8.933, 6.142], [3.867, 6.602, 4.6], [1.572, 0.945, 8.164], [2.629, 10.897, 4.397], [7.664, 5.528, 10.186], [0.984, 5.505, 8.237], [6.041, 5.172, 4.461], [2.866, 8.841, 2.814], [9.474, 5.877, 2.075], [1.631, 4.49, 10.532], [6.929, 8.544, 7.536], [1.695, 4.377, 5.689], [5.043, 10.156, 3.606], [9.605, 3.301, 1.992], [8.428, 4.298, 4.073], [10.644, 10.751, 8.171], [0.543, 0.901, 3.034], [6.246, 0.864, 7.199], [7.956, 10.375, 0.152], [5.968, 0.428, 9.81], [10.661, 2.042, 8.589], [6.631, 2.966, 5.595], [1.229, 7.57, 4.33], [2.8, 6.725, 9.625], [9.017, 8.385, 1.422], [6.434, 2.937, 2.997], [0.563, 2.998, 0.903], [3.437, 4.341, 8.645], [10.497, 5.357, 6.482], [3.875, 0.477, 8.204]], "Si": [[8.563, 9.926, 1.583], [9.293, 2.576, 9.293], [10.996, 8.486, 4.597], [4.113, 7.399, 10.294], [8.271, 5.349, 8.693], [3.488, 1.546, 0.934], [9.602, 4.553, 3.001], [2.025, 1.112, 3.664], [6.3, 2.817, 1.403], [6.048, 7.212, 7.804], [3.575, 9.642, 4.054], [6.59, 10.22, 4.068], [10.122, 10.28, 6.71], [7.358, 0.65, 10.626], [4.485, 5.21, 4.073], [0.09, 4.313, 5.451], [1.782, 7.619, 2.772], [7.124, 1.492, 6.009], [5.314, 1.125, 8.488], [2.224, 5.266, 9.235], [6.905, 3.83, 4.266], [9.921, 7.405, 2.314]]}}, "run_times": ["melt and quench on the learned potential PET-MAD-S 1.6 (with VASP's single points, to correct its pressure), 6 runs (101 atoms): 6,829 to 8,253 s each on 4 vCPUs (AMD EPYC).", "r²SCAN+rVV10 relaxation in VASP, 6 runs (101 atoms): 195 to 372 s each on 16 vCPUs (AMD EPYC, Intel Xeon).", "r²SCAN response to a field in VASP, 4 runs (101 atoms): 624 to 1,955 s each on 16 vCPUs (AMD EPYC, Intel Xeon).", "r²SCAN response to a field in VASP (again, by damped steps, as the Born charges had missed their sum rule), 3 runs (101 atoms): 1,307 to 2,708 s each on 16 vCPUs (AMD EPYC).", "r²SCAN+rVV10 force constants in VASP, 4 runs (101 atoms): 436 to 773 s each on 16 vCPUs (AMD EPYC, Intel Xeon).", "r²SCAN+rVV10 elastic constants in VASP, 6 runs (101 atoms): 691 to 1,193 s each on 16 vCPUs (AMD EPYC).", "HSE06 levels in VASP, 4 runs (101 atoms): 136 to 221 s each on 16 vCPUs (AMD EPYC).", "r²SCAN optical spectrum in VASP, 4 runs (101 atoms): 351 to 750 s each on 16 vCPUs (AMD EPYC, Intel Xeon)."]}